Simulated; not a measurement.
{"formula": "ScGa2AlS6", "space_group": "C2/c", "property": "orbital make-up of the electronic states", "method": {"name": "r²SCAN, with Löwdin's projections of the states", "program": "our DFT code", "known_error": "In our tests on 61 crystals, our DFT code and VASP agreed within 0.05 eV on a centre and 1 point on a share nine times in ten, but another choice of orbitals often changes a share by 10 to 60% of itself, and typically moves a centre by 0.1 eV, or by 0.3 for an early metal's d and 0.7 for a metal's p."}, "notes": ["Our DFT code projects the states on free atoms' orbitals, made orthogonal by Löwdin's method, and our own script averages over energy, so counts and shares are approximate.", "A shell's centre is the mean energy of the middle 80% of its filled states, over all its element's atoms, and its marks are the means around their 10% and 90% points. Its count includes its share of the bonds, so a formally empty shell has one too.", "Energies are from the valence-band top, and states are counted down to −17 eV. A shell may have gaps between its marks, so its centre is a mean and needn't be a level. Weight in a distant band can pull a mark far out, and the centre too.", "The shares of the highest filled and the lowest empty state are means over any states that are degenerate with them. Those within 0.3 eV can differ, since a flatter band nearby can outweigh that state.", "The rest of the states lies in shells that aren't named, such as most elements' outer s, or in no orbital, as between the atoms. Most metals' empty p shells aren't projected on, so their neighbours' counts and shares take in part of that weight.", "The d shell of Sc is wide enough to take in part of the neighbours' states, so its weight in the filled states can be too high.", "The remaining notes are on the crystal's structure and ground state.", "The gap in r²SCAN is typically 20 to 30% too narrow, by our tests."], "structure": {"cell": {"a": 11.756, "b": 10.993, "c": 6.317, "beta": 100.45}, "sites": [["Sc", "4e", 0, 0.094, 0.25], ["Ga", "8f", 0.1812, 0.4101, 0.2954], ["Al", "4e", 0, 0.7328, 0.25], ["S", "8f", 0.1162, 0.0945, 0.6376], ["S", "8f", 0.1201, 0.2468, 0.0925], ["S", "8f", 0.13, 0.4111, 0.6266]], "relaxed_in": "r²SCAN", "starting_structure": "a calculated one from the Alexandria database"}, "values": {"filled_shells": {"Sc 3d": {"electrons_per_atom": 1.5, "centre_eV": null, "lower_mark_eV": null, "upper_mark_eV": -1.3}, "Ga 4s": {"electrons_per_atom": 0.9, "centre_eV": -8.04, "lower_mark_eV": -13.6, "upper_mark_eV": -4.6}, "Ga 4p": {"electrons_per_atom": 1.6, "centre_eV": null, "lower_mark_eV": null, "upper_mark_eV": -2.2}, "Al 3p": {"electrons_per_atom": 1.7, "centre_eV": null, "lower_mark_eV": null, "upper_mark_eV": -2.5}, "S 3p": {"electrons_per_atom": 4.7, "centre_eV": -2.71, "lower_mark_eV": -5.6, "upper_mark_eV": -0.8}}, "shares_within_0.3_eV_of_the_valence_band_top_percent": {"S 3p": 94, "Sc 3d": 2, "Ga 4p": 1, "the rest": 2}, "shares_within_0.3_eV_of_the_conduction_band_bottom_percent": {"Sc 3d": 67, "Ga 4s": 10, "S 3p": 8, "Ga 4p": 3, "Al 3p": 1, "the rest": 11}, "shares_of_the_highest_filled_state_percent": {"S 3p": 96, "Sc 3d": 1, "the rest": 2}, "shares_of_the_lowest_empty_state_percent": {"Sc 3d": 66, "Ga 4s": 12, "S 3p": 8, "Ga 4p": 3, "the rest": 11}}, "ground_state": {"method": "r²SCAN", "program": "our DFT code", "energy_above_hull_meV_per_atom": 51, "magnetic_order": "none"}, "notes_on_the_results": {"notes": ["Part of Sc 3d lies far down, among the s bands, which pull its lower mark down to −9.8 eV, and can pull its centre too, which comes out at −3.08 eV, so neither is given as a value.", "Part of Ga 4p lies far down, among the s bands, which pull its lower mark down to −13.0 eV, and can pull its centre too, which comes out at −6.37 eV, so neither is given as a value.", "Part of Al 3p lies far down, among the s bands, which pull its lower mark down to −13.2 eV, and can pull its centre too, which comes out at −7.11 eV, so neither is given as a value."]}, "run_times": {"this_property": ["Our DFT code, r²SCAN single point with density of states (20 atoms, 4×4×4 k-mesh, 441-point k-mesh for the density of states): 39 s on 16 vCPUs (AMD EPYC)."]}}